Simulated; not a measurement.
{"formula": "Au2InSb", "space_group": "P-6m2", "property": "Mössbauer parameters", "of": {"nucleus": "121Sb"}, "method": {"name": "r²SCAN", "program": "dft", "known_error": "In our tests its isomer shifts missed 16 measured ones by 0.5 mm/s on average, and its quadrupole couplings missed 83 measured ones of various elements, three of them Sb's, by 10% in the median."}, "notes": ["The parameters are for atoms at rest. Velocities are for the γ ray of 37.13 keV. The coupling is eQVzz, for the ground level's tabulated quadrupole moment Q of −543 mb (Stone, IAEA, INDC(NDS)-0833, 2021).", "The isomer shift is against InSb, from the density at the nucleus by a straight line that is fitted to the measured shifts of 16 sites. In our tests that line put InSb itself at +0.47 mm/s, and not at zero. How well it ranks similar crystals hasn't been tested.", "Spin–orbit coupling is left out, which can move the gradients at and beside Au, In and Sb. In our tests it moved some heavy elements' by next to nothing, and Bi's in Bi₂Se₃ by over half."], "caution": "The crystal's structure or ground state is in some doubt; see the notes after the results.", "structure": {"cell": {"a": 4.352, "c": 5.586}, "sites": [["Au", "2g", 0, 0, 0.2479], ["In", "1c", "1/3", "2/3", 0], ["Sb", "1f", "2/3", "1/3", 0.5]], "relaxed_in": "r²SCAN", "starting_structure": "a guess, made by putting other elements into another crystal's structure, and relaxing or resizing it with learned potentials"}, "values": {"sites": {"Sb": {"isomer_shift_mm_per_s": -1.85, "quadrupole_coupling_mm_per_s": 1.61, "Vzz_1e21_V_per_m2": -3.66, "asymmetry": 0, "Vzz_axis": "along c"}}}, "ground_state": {"method": "r²SCAN", "program": "dft", "energy_above_hull_meV_per_atom": 0, "magnetic_order": "none"}, "notes_on_the_results": {"notes": ["By Löwdin's projections, Sb's valence shell holds 1.80 s and 3.46 p electrons, of which the p orbital along the axis of Vzz holds 1.14 electrons, and the two across it 1.16 each on average. These counts move charge from anions to cations, so they compare only between sites with like neighbours, and to about 0.03 electron. In our tests an imbalance of under 0.2 electron followed the gradient poorly. In a few test crystals an s electron was worth about −19 mm/s of shift, and a p electron +1.", "The remaining notes are on the crystal's structure and ground state.", "Learned potentials relaxed some other structures of this formula and put them higher, and DFT didn't calculate them, so one may still be lower."]}, "run_times": {"this_property": ["r²SCAN single point with electric field gradients (4 atoms, 13,520 k-points): 25 s on 16 vCPUs (AMD EPYC).", "r²SCAN single point with electric field gradients (4 atoms, 5,415 k-points): 63 s on 4 vCPUs (AMD EPYC).", "r²SCAN single point (4 atoms, 2,700 k-points): 27 s on 4 vCPUs (AMD EPYC).", "Together these used 13 vCPU-minutes."]}}